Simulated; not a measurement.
{"formula": "PbU2Se5", "space_group": "P2_1/c", "property": "altermagnetism and spin splitting", "method": {"name": "r²SCAN+rVV10", "program": "dft", "known_error": "Its classing of a given order agreed with a second analysis for all 137 antiferromagnets in our tests, so it is as sure as the calculated order and structure."}, "notes": ["These values belong to the calculated collinear order, which may well not be the real one, and another order would have others.", "The values leave out spin–orbit coupling.", "The remaining notes are on the crystal's structure and ground state.", "A partly filled 5f shell has several states in r²SCAN, and a calculation can end in one that is up to 0.1 eV per atom above the lowest, with another gap and another ranking of the magnetic orders.", "The moments on uranium are the spins alone, without the orbital moment, which opposes the spin and is usually as large or larger. The real moments on uranium, and their order, may be quite different, or they may vanish.", "r²SCAN puts the filled 5f levels of uranium too high and the empty ones too low, so the real gap may be much wider than r²SCAN's.", "r²SCAN+rVV10 can choose the wrong magnetic order, or give one to a crystal that really has none."], "caution": "The crystal's structure or ground state is in some doubt; see the notes after the results.", "values": {"is_altermagnet": false, "largest_spin_moment_within_a_sphere_μB": 2.06}, "structure": {"cell": {"a": 8.639, "b": 7.872, "c": 12.202, "beta": 90.48}, "sites": [["Pb", "4e", 0.0237, -0.0011, 0.316], ["U", "4e", 0.2552, 0.0833, 0.0089], ["U", "4e", 0.4993, 0.0181, 0.3205], ["Se", "4e", 0.0399, 0.6594, 0.4128], ["Se", "4e", 0.2698, 0.1987, 0.7799], ["Se", "4e", 0.2751, 0.6637, 0.6838], ["Se", "4e", 0.2808, 0.0392, 0.5001], ["Se", "4e", 0.4502, 0.6617, 0.402]], "relaxed_in": "r²SCAN+rVV10", "starting_structure": "a measured one from the Crystallography Open Database"}, "ground_state": {"method": "r²SCAN+rVV10", "program": "dft", "energy_above_hull_meV_per_atom": 0, "magnetic_order": "antiferromagnetic"}, "notes_on_the_results": {"notes": ["In the calculated order, spins are parallel out to 4.52 Å, and opposed in all of the U1–U1 pairs at 4.60 Å and in none of the U1–U2 pairs at 4.63 Å. An element's sites are numbered as they come in the structure. The real crystal's pattern can be another.", "It isn't an altermagnet, since a translation takes one spin's atoms to the other's, which makes the two spins' bands the same at every k-point. Of the orders that were searched, the best altermagnet lies 10 meV per U higher. That compares the best order of each sort on the structure and k-points of the search's rougher runs, and so leaves out what each gains by relaxing.", "The remaining notes are on the crystal's structure and ground state.", "Against the structure on which the magnetic orders were first compared, the lowest one's relaxation shifts atoms by up to 0.08 Å.", "The ground state's band edges weren't searched for again with spin–orbit coupling, so its gap with that may be too wide."]}}